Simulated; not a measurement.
{"formula": "CaYMgAl", "space_group": "P4mm", "property": "relaxed structure and formation energy", "method": {"name": "r²SCAN", "program": "dft", "known_error": "On alloys and other crystals with few anions or none in our tests, it missed measured formation enthalpies by 0.05 eV per atom and volumes by 1.5% on average. Its competing phases and elements may have used any of our builds. Put on one zero, their energies agreed within 0.13 meV per atom in nine of ten, but about one magnetic run in fifty ended in another state."}, "notes": ["A learned potential took the relaxation's first steps, and DFT finished it. No distortion of lower symmetry was looked for, except any that an order of spins or orbitals brings, so the crystal may be unstable against one.", "The hull is built from a list of measured and predicted phases of these elements, in the same method. Most of those were relaxed by a learned potential and then loosely by DFT, which in a few left the potential's cell as it was.", "In our tests the cohesive energies of 22 transition metals missed by 0.4 eV per atom on average, and a compound carries its elements' errors in proportion.", "The states at the Fermi level are averaged over about 0.1 eV.", "Our list of phases has no other structure of this formula, so none was compared."], "structure": {"cell": {"a": 3.727, "c": 7.7}, "sites": [["Ca", "1a", 0, 0, 0], ["Y", "1a", 0, 0, 0.4676], ["Mg", "1b", 0.5, 0.5, 0.7259], ["Al", "1b", 0.5, 0.5, 0.2456]], "relaxed_in": "r²SCAN", "before_relaxation": {"source": "a calculated one from the Alexandria database", "space_group": "P4mm", "cell": {"a": 3.65, "c": 8.022}, "sites": [["Ca", "1a", 0, 0, 0], ["Y", "1a", 0, 0, 0.4614], ["Mg", "1b", 0.5, 0.5, 0.7241], ["Al", "1b", 0.5, 0.5, 0.2406]]}}, "values": {"formation_energy_eV_per_atom": -0.215, "energy_above_hull_meV_per_atom": 74, "cohesive_energy_eV_per_atom": 3.09, "band_gap_eV": 0.0, "states_at_fermi_level_per_eV_per_atom": 0.66, "unenhanced_sommerfeld_coefficient_mJ_per_K2_per_mol_of_atoms": 1.56, "density_g_per_cm3": 2.8, "volume_Å3_per_atom": 26.74, "magnetic_order": "none", "dimensions_of_bonding": 3, "is_polar": true, "nearest_neighbours_Å": {"Y–Al": 3.14, "Ca–Al": 3.24, "Y–Mg": 3.3}, "neighbours": {"Ca": "4 Al at 3.24 Å, 4 Mg at 3.38 Å, 1 Y at 3.60 Å and 4 Ca at 3.73 Å", "Y": "4 Al at 3.14 Å, 4 Mg at 3.30 Å, 1 Ca at 3.60 Å and 4 Y at 3.73 Å", "Mg": "4 Y at 3.30 Å and 4 Ca at 3.38 Å", "Al": "4 Y at 3.14 Å and 4 Ca at 3.24 Å"}, "shortest_distances_of_other_pairs_Å": {"Mg–Al": 3.7, "Mg–Mg": 3.73, "Al–Al": 3.73}, "lowest_mixture_of_other_formulas": [{"formula": "YAl", "space_group": "Pbcm", "share_of_atoms": 0.5, "formation_energy_eV_per_atom": -0.479, "structure_is_by_analogy": true}, {"formula": "CaMg2", "space_group": "P6_3/mmc", "share_of_atoms": 0.375, "formation_energy_eV_per_atom": -0.131, "structure_is_from": "the Materials Project"}, {"formula": "Ca", "share_of_atoms": 0.125}], "energy_above_that_mixture_meV_per_atom": 74}, "notes_on_the_results": {"notes": ["The formation energy is relative to fcc Ca, hcp Y (ferromagnetic in r²SCAN, unlike the real metal; the moments lower that metal by about 40 meV per Y atom), hcp Mg and fcc Al.", "No lower state came from starting with parallel or opposed spins."]}, "run_times": {"relaxation_and_ground_state": ["The learned potential PET-MAD, first guess at the structure, which DFT may not use (4 atoms): 14 s on 4 vCPUs (Intel Xeon).", "r²SCAN single point, 11 runs: from 4 s (4 atoms, 294 k-points, light settings) to 16 s (8 atoms, 196 k-points, spin-polarised, light settings) on 4 vCPUs, summing to 1.8 min.", "r²SCAN relaxation (4 atoms, 384 k-points, 7 steps): 30 s on 4 vCPUs (Intel Xeon).", "r²SCAN relaxation (4 atoms, 1,960 k-points, 3 steps): 5 s on 16 vCPUs (AMD EPYC).", "r²SCAN single point with band energies (4 atoms, 432 k-points, bands at 205 k-points): 11 s on 4 vCPUs (AMD EPYC).", "Together these used 12 vCPU-minutes."]}}